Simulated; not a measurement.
{"formula": "La2Zr2O7", "space_group": "Fd-3m", "property": "relaxed structure and ground state", "method": {"name": "optB88-vdW", "program": "VASP 6.6.1", "in_general": "The crystal is relaxed with density functional theory in VASP, a plane-wave PAW code, using optB88-vdW, a nonlocal van der Waals functional, with spin. DFT starts from a learned potential's guess (PET-MAD or PET-OMat) where that lies near the starting structure, and from the starting structure too where the guess goes far. A few collinear magnetic orders are tried wherever a moment survives, and the relaxation keeps the starting symmetry unless such an order lowers it. All this is at 0 K, for perfectly ordered crystals, without zero-point energy, spin–orbit coupling or a Hubbard U. VASP gives the energies, forces and stresses, and our own optimiser moves the atoms and the cell, with the stress corrected for the finite cutoff."}, "structure": {"origin_choice": 2, "cell": {"a": 10.833}, "sites": [["La", "16c", 0, 0, 0], ["Zr", "16d", 0.5, 0.5, 0.5], ["O", "8a", 0.125, 0.125, 0.125], ["O", "48f", 0.418, 0.125, 0.125]], "relaxed_in": "optB88-vdW", "starting_structure": "a measured one from the Crystallography Open Database", "before_relaxation": {"space_group": "Fd-3m", "origin_choice": 2, "cell": {"a": 10.786}, "sites": [["La", "16c", 0, 0, 0], ["Zr", "16d", 0.5, 0.5, 0.5], ["O", "8a", 0.125, 0.125, 0.125], ["O", "48f", 0.42, 0.125, 0.125]]}}, "values": {"volume_Å3_per_atom": 14.45, "density_g_per_cm3": 5.98, "formation_energy_eV_per_atom": -3.805, "band_gap_eV": 4.02, "least_direct_gap_eV": 4.02, "magnetic_order": "none"}, "measured": ["Measured at an unlisted temperature: a = 10.786 Å (Deiseroth and Müller-Buschbaum, Zeitschrift für anorganische und allgemeine Chemie, 1970; COD 2002248). The relaxed volume is 1.3% larger. In the measured cell, the relaxed fractional coordinates put every atom within 0.03 Å of its measured place."], "notes_on_the_results": {"notes": ["Relaxed La₂Zr₂O₇: space group Fd-3m, 22 atoms in the primitive cell, 14.45 Å³ per atom, 5.98 g/cm³", "Neighbours: La has 8 O (2 at 2.35 and 6 at 2.64 Å, the nearest two 180° apart). Zr has 6 O at 2.11 Å [ZrO₆ octahedron, angles 83 to 97°]. O1 has 4 La at 2.35 Å. O2 has 2 Zr at 2.11 Å (130° apart) and 2 La at 2.64 Å. The shortest La–La distance is 3.83 Å, La–Zr 3.83 Å and Zr–Zr 3.83 Å.", "Formation energy: −3.805 eV per atom, from double hcp La (space group P6_3/mmc), hcp Zr (space group P6_3/mmc) and O₂ molecules.", "Magnetism: no moments survive from a start with parallel spins.", "Band gap (optB88-vdW): 4.02 eV, direct, at Γ."]}, "run_times": {"this_calculation": ["VASP, optB88-vdW single point, 2 runs (22 atoms): 74 s (16 k-points, spin-polarised, light settings) and 1.7 min (4×4×4 k-mesh) on 32 vCPUs (AMD EPYC).", "The learned potential PET-OMat, finite-difference Hessian to precondition DFT's relaxation (22 atoms): 14 s on 4 vCPUs (AMD EPYC).", "VASP, optB88-vdW relaxation (22 atoms, 16 k-points, 3 steps): 3.0 min on 32 vCPUs (AMD EPYC).", "VASP, optB88-vdW single point with band energies (22 atoms, 3×3×3 k-mesh, bands at 25 k-points): 6.6 min on 32 vCPUs (AMD EPYC).", "Together these used 6.7 vCPU-hours."]}}